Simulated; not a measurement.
{"formula": "TiFeCoGa", "space_group": "F-43m", "property": "quasiparticle band gap", "method": {"name": "G₀W₀ from HSE06 with the DFT code's correction for the incomplete basis, without phonons or spin–orbit coupling", "program": "The DFT code, with the basis correction from", "known_error": "In our tests on 5 compounds of Fe, Co or Ni, G₀W₀ from HSE06 with the basis correction and the self-energy's diagonal alone missed 4 measured band gaps by 0.8 eV on average (by 83% in the median) and by 1.8 at worst, and was always too wide. It lay 0.32 eV above one measured optical gap (119%), which an exciton can lower. Spin–orbit coupling was left out of those tests."}, "notes": ["Coordinates of k are in the reciprocal axes of the conventional cell.", "The remaining notes are on the crystal's structure and ground state.", "r²SCAN puts the magnetic metals Cr, Fe and Co too low in energy beside many of their compounds, so one that has been made can seem unstable, most of all where that element is among its competing phases."], "values": {"band_gap_eV": 0.62, "gap_type": "direct, or nearly so", "valence_top_at": "Γ", "conduction_bottom_at": "Γ", "least_direct_gap_eV": 0.62, "numerical_error_eV": 0.25, "quasiparticle_weight_at_valence_top": 0.75, "quasiparticle_weight_at_conduction_bottom": 0.69, "gap_between_the_same_states_in_HSE06_eV": 1.04, "gap_between_the_same_states_with_bare_exchange_eV": 6.1}, "structure": {"cell": {"a": 5.758}, "sites": [["Ti", "4a", 0, 0, 0], ["Fe", "4c", 0.25, 0.25, 0.25], ["Co", "4d", 0.75, 0.75, 0.75], ["Ga", "4b", 0.5, 0.5, 0.5]], "relaxed_in": "r²SCAN", "starting_structure": "a calculated one from the Materials Project"}, "ground_state": {"method": "r²SCAN", "program": "dft", "energy_above_hull_meV_per_atom": 43, "band_gap_eV": 0.09, "magnetic_order": "none"}, "notes_on_the_results": {"notes": ["Other k-points, in another valley or along a flat band, lie so near an edge in energy that whether the gap is direct is too close to tell. Taken at face value, the conduction band is about as high at a point near k = (0.25, 0, 0) as at Γ.", "On 343 k-points, with the screening and the empty bands cut off at 100 eV, G₀W₀'s gap is an unconverged 1.10 eV between the final edge states. Extrapolating the mesh, from 128 and 343 points, changes that by −0.01 eV. The DFT code's own correction for the incomplete basis, taken from two further runs on that finer mesh, one without it and one with it and with the program's own choice of bands and screening cutoff, changes it by −0.47 eV. The numerical error is about ±0.25 eV, mostly from the basis. The basis's share of that error isn't measured for this crystal, but is taken as 40% of the correction, and at least 0.25 eV.", "The compact d levels of Co, Fe and Ti converge very slowly with the basis in GW, so where they form a band edge, the gap rests on the DFT code's correction for that basis, and may be off by a few tenths of an eV. Its accuracy isn't established for Co and Ti, where the error may be larger.", "If the gap lies between d levels of Co and Fe, it is among the least sure in GW, and can change by over 0.5 eV with the functional that GW starts from.", "Spin–orbit coupling changes r²SCAN's gap by under 0.02 eV.", "As is usual, this G₀W₀ takes only the self-energy's diagonal, and linearises the quasiparticle equation. The weights Z are from the runs without the basis correction.", "The DFT code gives the quasiparticle levels and their correction for the basis, and our own scripts extrapolate them in k-points and interpolate them onto a denser mesh of k-points."]}, "run_times": {"this_property": ["G₀W₀@HSE06 quasiparticle energies with their ground state, 2 runs (4 atoms, 137 bands, 100 eV screening cutoff): 21 s (128 k-points) and 46 s (7×7×7 k-mesh) on 4 vCPUs (Intel Xeon).", "r²SCAN single point with band energies, 3 runs (4 atoms): from 3 s (8×8×8 k-mesh, bands at 8 k-points) to 6 s (1,024 k-points, bands at 2 k-points) on 4 vCPUs (Intel Xeon), summing to 15 s.", "G₀W₀@HSE06 quasiparticle energies without the basis correction, with their ground state (4 atoms, 7×7×7 k-mesh, 137 bands, 100 eV screening cutoff): 36 s on 4 vCPUs (Intel Xeon).", "G₀W₀@HSE06 quasiparticle energies with the basis correction, with their ground state (4 atoms, 7×7×7 k-mesh, 116 bands, 100 eV screening cutoff): 47 s on 4 vCPUs (Intel Xeon).", "r²SCAN+SOC single point with band energies, 2 runs (4 atoms, 8×8×8 k-mesh): 6 s (bands at 8 k-points) and 10 s (with a search for the band edges over many further k-points) on 4 vCPUs (Intel Xeon).", "Together these used 12 vCPU-minutes."]}}